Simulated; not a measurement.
{"material": "amorphous SiO₂/largely crystalline HfO₂ with an oxide layer of 50% Tb and 50% W", "family": "dipole layers between amorphous silica and largely crystalline hafnia", "design": {"dopant": "W", "codopant": "Tb", "share": 50}, "added_cations_1e14_per_cm2": {"Tb": 3.63, "W": 3.63}, "method": "Learned potentials made this structure. NEP89 quenched the two films, and PET-MAD relaxed them, and then, with every mass set to 25 u, melted the middle of the stack at 5000 K, held it at 3200 K for 4.5 ps, cooled it to 1400 K in 9 ps and then to 100 K, and relaxed it. r²SCAN in our DFT code at 500 eV (PAW, Γ point, dipole correction) then relaxed it for up to 12 steps, towards 0.12 eV/Å. Atoms tagged 0 stayed where the potentials put them, and those tagged 2 moved as one body. The undoped stacks' and crystalline oxides' values were calculated beforehand in our DFT code, with the same PAW files. A threshold shift is the vacuum step of a blank, which is the same stack with a layer of HfO₂, less this stack's. The learned potential is poor for open 4f shells, so it melted Y in place of Tb, and only the DFT relaxation tells the two apart. There Tb is trivalent, with its 4f electrons held in the core, so their levels are left out of the gap.", "check_against_measurements": "This method missed its check: for six elements, differences between mean shifts were 0.32 V off, where 0.25 was allowed and predicting no change gives 0.44. That supports a large change's direction, and not its size. The other quantities are unchecked. No measured shift was compared for Tb. No measured shift was compared for W.", "limits": "There is no silicon channel, gate metal or fixed charge, and the layer was put at the interface by hand. The potentials have no explicit long-range electrostatics. PET-MAD's energies favour large dipoles more than r²SCAN's do, so it probably exaggerates differences between layers. The slab's free faces can set its gap. The melt's height is fixed by an assumed volume for each oxide, which the added thickness mostly repeats.", "note": "This is one small glass. Its step scatters from glass to glass by 0.6 to 1.2 V, depending on the layer, so only the mean of many is a prediction. A state's shares are as our DFT code divides it among the atoms, and another division would give other shares.", "caution": "Some of these results are doubtful; see the notes after them.", "zero_of_the_shifts": "The blank only adds HfO₂ to HfO₂, which should shift nothing, yet its vacuum step lies 0.26 ± 0.05 V from that of the stack with no layer, for an unknown cause. So the zero of these shifts is unsure by about that much, and those from the blank were mostly more negative than the measured ones. This layer's mean shift is negative from the blank and positive from the stack with no layer, so the calculation doesn't show which way it moves a threshold.", "threshold_shift_of_all_cells_V": {"mean": -0.208, "standard_error": 0.063, "cells": 125, "mean_from_the_stack_with_no_layer": 0.048}, "r2SCAN": {"vacuum_step_hafnia_less_silica_eV": 1.284, "slab_gap_eV": 0.47, "highest_filled_state_shares": {"O": 0.95, "Si": 0.0, "Hf": 0.05, "Tb": 0.01, "W": 0.0}, "lowest_empty_state_shares": {"O": 0.4, "Si": 0.03, "Hf": 0.0, "Tb": 0.0, "W": 0.57}, "threshold_shift_V": -2.455, "largest_force_left_eV_per_angstrom": 0.092, "dopants": {"Tb": {"effective_coordination_number": 4.28, "oxygen_bond_angstrom": 2.211, "share_of_its_oxygens_on_Si": 0.18, "share_of_its_oxygens_on_Hf": 0.47}, "W": {"effective_coordination_number": 4.01, "oxygen_bond_angstrom": 1.797, "share_of_its_oxygens_on_Si": 0.19, "share_of_its_oxygens_on_Hf": 0.38}}, "Si_O_Si_bridges": 45, "oxygens_on_one_Si": 6, "O_O_bonds": 0}, "structure_from_the_learned_potentials": {"cell_angstrom": [10.5, 10.5, 30.0], "elements": "O O O O O Si Si O O O O O O O Si O O Si O O O Si Si Si Si O O Si O O O Si O Si O O O O O O O Si O O O Si O Si O O Si Si O O Si O Si O O Si Si O O O Si O Si O O Si O Si Hf Hf Hf Hf Hf O O O O Hf O O Hf O Hf Hf Hf O O O O Hf O Hf O O O O O O O O O O O O O O O Hf Hf O Hf O Hf O O O Hf O Hf O O O O Hf O Hf O Hf Hf Hf O O O O O O O O O Hf O Tb O O O W O W O O O Tb O Tb Tb W W O O O O O O O O O", "tags": "11101111001111100001111010001011000001101101100001000001001011000110000121212121212221212211122211122221221121121221221211112211111121221221221111111111111111111111111111", "positions_angstrom": [[1.129, 0.166, 12.463], [2.602, 7.799, 10.583], [2.117, 4.612, 10.061], [6.349, 4.383, 5.764], [6.739, 8.988, 9.334], [3.628, 7.763, 11.887], [1.691, 3.624, 11.287], [5.116, 8.266, 11.297], [3.03, 7.819, 6.116], [0.044, 4.913, 8.494], [5.352, 0.347, 10.94], [8.104, 3.234, 12.122], [5.68, 4.758, 15.268], [6.178, 4.903, 11.533], [2.464, 10.296, 13.376], [4.617, 9.996, 6.284], [5.6, 1.878, 5.77], [1.66, 4.864, 8.55], [2.139, 3.711, 7.518], [9.968, 4.97, 15.521], [5.683, 8.7, 16.04], [6.599, 3.309, 11.486], [2.486, 8.932, 9.433], [7.954, 4.515, 6.028], [7.161, 5.92, 10.751], [3.749, 8.804, 8.465], [10.024, 2.492, 7.45], [2.183, 3.877, 5.897], [6.563, 2.829, 9.946], [4.959, 3.397, 7.843], [10.306, 0.079, 10.185], [9.28, 3.883, 11.168], [3.728, 3.622, 5.467], [8.817, 10.15, 6.164], [9.662, 0.844, 5.432], [1.021, 2.878, 5.302], [1.15, 9.013, 8.462], [5.48, 2.568, 12.386], [6.552, 6.452, 9.373], [2.187, 6.271, 7.955], [0.2, 4.121, 11.86], [4.428, 1.534, 11.598], [5.723, 0.973, 8.242], [9.5, 8.285, 9.834], [2.446, 10.37, 10.192], [6.803, 7.678, 8.315], [1.872, 5.429, 5.489], [10.202, 9.527, 8.946], [5.679, 7.827, 7.146], [3.532, 0.904, 12.75], [5.149, 3.364, 6.215], [10.038, 2.383, 5.822], [9.385, 9.998, 7.665], [8.171, 4.303, 7.643], [5.798, 0.552, 6.66], [4.085, 2.245, 10.138], [9.48, 3.697, 8.391], [8.848, 3.365, 5.282], [1.318, 2.17, 10.65], [4.233, 8.568, 6.951], [6.042, 9.448, 10.751], [9.321, 2.986, 9.828], [7.244, 10.468, 6.281], [8.555, 5.945, 5.511], [9.135, 7.288, 6.231], [2.836, 3.497, 12.345], [5.289, 2.34, 9.024], [8.223, 7.359, 7.59], [0.26, 7.228, 6.408], [1.817, 6.752, 6.444], [8.934, 8.699, 5.429], [1.188, 0.615, 10.918], [0.933, 1.388, 24.282], [4.969, 4.885, 20.61], [3.528, 3.139, 23.197], [10.242, 8.364, 20.541], [8.776, 6.638, 23.174], [3.888, 3.178, 21.176], [2.411, 4.887, 22.902], [3.692, 6.472, 20.971], [7.656, 4.889, 22.889], [2.173, 3.047, 18.527], [4.898, 3.143, 24.671], [7.34, 10.133, 24.707], [6.192, 1.387, 24.293], [1.91, 8.488, 18.066], [3.528, 6.64, 23.194], [7.755, 3.078, 19.131], [8.774, 10.138, 23.173], [2.085, 3.136, 24.718], [9.134, 8.06, 18.988], [4.032, 3.022, 17.064], [1.084, 9.891, 20.5], [6.193, 4.888, 24.291], [10.143, 3.138, 24.649], [0.937, 4.886, 24.284], [1.023, 3.031, 16.91], [3.813, 10.398, 17.261], [1.44, 5.284, 17.955], [4.938, 1.395, 22.712], [4.938, 8.389, 22.71], [7.342, 6.638, 24.705], [2.083, 6.639, 24.711], [3.731, 10.247, 21.052], [7.657, 8.388, 22.886], [10.185, 1.392, 22.692], [9.078, 1.599, 18.823], [9.091, 3.06, 21.016], [10.186, 8.392, 22.694], [7.645, 6.799, 16.965], [3.616, 1.536, 19.134], [6.194, 8.386, 24.289], [7.741, 6.643, 19.386], [7.341, 3.14, 24.707], [0.937, 8.389, 24.282], [3.632, 4.673, 19.006], [3.526, 10.142, 23.194], [4.897, 10.142, 24.666], [3.948, 8.427, 19.322], [2.082, 10.139, 24.715], [2.642, 10.099, 19.238], [9.036, 6.59, 21.088], [5.079, 1.454, 20.624], [6.269, 10.342, 20.808], [10.144, 6.64, 24.648], [4.897, 6.64, 24.67], [1.013, 3.325, 20.142], [5.397, 8.615, 20.673], [0.999, 6.61, 20.24], [2.753, 6.722, 19.053], [6.327, 3.156, 20.504], [10.312, 4.882, 20.582], [8.774, 3.139, 23.174], [10.294, 1.242, 20.445], [2.41, 1.391, 22.899], [10.185, 4.887, 22.696], [6.913, 3.629, 17.391], [2.412, 8.392, 22.901], [4.936, 4.893, 22.711], [9.158, 10.164, 21.044], [10.141, 10.144, 24.648], [7.656, 1.388, 22.896], [6.082, 5.414, 18.891], [5.058, 4.883, 17.22], [1.159, 1.1, 18.707], [7.932, 4.008, 15.575], [7.449, 9.764, 11.686], [7.612, 7.119, 11.81], [5.74, 1.28, 15.76], [1.145, 5.132, 16.12], [6.393, 6.826, 20.883], [8.748, 8.503, 11.504], [9.865, 8.558, 12.764], [6.56, 8.459, 18.776], [3.916, 6.552, 17.191], [4.112, 4.595, 13.681], [8.626, 5.271, 10.592], [10.087, 1.136, 16.879], [3.127, 8.466, 16.208], [4.898, 1.376, 17.247], [7.131, 8.523, 17.04], [6.149, 1.351, 18.567], [3.097, 8.854, 12.944], [2.225, 10.2, 14.93], [3.808, 6.382, 12.607], [8.85, 4.857, 19.133], [2.488, 4.468, 15.112], [1.487, 6.837, 15.725], [8.37, 9.737, 16.65], [8.875, 2.222, 15.686]]}, "structure_after_r2SCAN": {"cell_angstrom": [10.5, 10.5, 30.0], "elements": "O O O O O Si Si O O O O O O O Si O O Si O O O Si Si Si Si O O Si O O O Si O Si O O O O O O O Si O O O Si O Si O O Si Si O O Si O Si O O Si Si O O O Si O Si O O Si O Si Hf Hf Hf Hf Hf O O O O Hf O O Hf O Hf Hf Hf O O O O Hf O Hf O O O O O O O O O O O O O O O Hf Hf O Hf O Hf O O O Hf O Hf O O O O Hf O Hf O Hf Hf Hf O O O O O O O O O Hf O Tb O O O W O W O O O Tb O Tb Tb W W O O O O O O O O O", "tags": "11101111001111100001111010001011000001101101100001000001001011000110000121212121212221212211122211122221221121121221221211112211111121221221221111111111111111111111111111", "positions_angstrom": [[1.083, 0.166, 12.28], [2.547, 7.94, 10.622], [2.145, 4.672, 10.052], [6.349, 4.383, 5.764], [6.718, 9.0, 9.314], [3.6, 7.868, 11.906], [1.742, 3.661, 11.27], [5.06, 8.416, 11.297], [3.03, 7.819, 6.116], [0.044, 4.913, 8.494], [5.371, 0.465, 10.866], [8.14, 3.255, 12.106], [5.73, 5.3, 15.052], [6.207, 4.899, 11.52], [2.374, 10.398, 13.271], [4.617, 9.996, 6.284], [5.6, 1.878, 5.77], [1.66, 4.864, 8.55], [2.139, 3.711, 7.518], [9.976, 5.654, 15.307], [5.819, 9.291, 15.784], [6.637, 3.309, 11.484], [2.486, 9.002, 9.422], [7.954, 4.515, 6.028], [7.177, 5.938, 10.773], [3.749, 8.804, 8.465], [10.024, 2.492, 7.45], [2.183, 3.877, 5.897], [6.591, 2.849, 9.926], [4.959, 3.397, 7.843], [10.325, 0.221, 10.016], [9.316, 3.925, 11.187], [3.728, 3.622, 5.467], [8.817, 10.15, 6.164], [9.662, 0.844, 5.432], [1.021, 2.878, 5.302], [1.15, 9.013, 8.462], [5.507, 2.582, 12.36], [6.582, 6.457, 9.378], [2.187, 6.271, 7.955], [0.254, 4.156, 11.845], [4.404, 1.639, 11.559], [5.723, 0.973, 8.242], [9.494, 8.369, 9.924], [2.471, 10.496, 10.043], [6.803, 7.678, 8.315], [1.872, 5.429, 5.489], [10.202, 9.527, 8.946], [5.679, 7.827, 7.146], [3.491, 0.908, 12.61], [5.149, 3.364, 6.215], [10.038, 2.383, 5.822], [9.385, 9.998, 7.665], [8.171, 4.303, 7.643], [5.798, 0.552, 6.66], [4.08, 2.324, 10.085], [9.48, 3.697, 8.391], [8.848, 3.365, 5.282], [1.324, 2.26, 10.556], [4.233, 8.568, 6.951], [6.019, 9.542, 10.718], [9.316, 3.035, 9.836], [7.244, 10.468, 6.281], [8.555, 5.945, 5.511], [9.135, 7.288, 6.231], [2.936, 3.438, 12.26], [5.314, 2.352, 9.027], [8.223, 7.359, 7.59], [0.26, 7.228, 6.408], [1.817, 6.752, 6.444], [8.934, 8.699, 5.429], [1.193, 0.703, 10.773], [1.005, 2.005, 23.991], [5.04, 5.468, 20.351], [3.599, 3.755, 22.906], [10.295, 8.982, 20.247], [8.848, 7.255, 22.883], [3.941, 3.781, 20.877], [2.483, 5.504, 22.61], [3.761, 7.066, 20.676], [7.728, 5.506, 22.598], [2.216, 3.643, 18.262], [4.97, 3.759, 24.38], [7.412, 10.75, 24.416], [6.264, 2.004, 24.002], [1.955, 9.045, 17.847], [3.6, 7.257, 22.903], [7.856, 3.679, 18.9], [8.846, 10.755, 22.882], [2.157, 3.753, 24.427], [9.19, 8.667, 18.674], [4.052, 3.619, 16.724], [1.151, 10.491, 20.212], [6.265, 5.505, 24.0], [10.214, 3.755, 24.358], [1.009, 5.503, 23.993], [1.041, 3.65, 16.645], [3.842, 11.0, 16.955], [1.507, 5.842, 17.73], [5.01, 2.011, 22.421], [5.01, 9.005, 22.419], [7.413, 7.255, 24.414], [2.155, 7.256, 24.42], [3.797, 10.863, 20.739], [7.729, 9.004, 22.595], [10.257, 2.009, 22.401], [9.146, 2.2, 18.531], [9.149, 3.669, 20.717], [10.257, 9.009, 22.403], [7.739, 7.366, 16.648], [3.686, 2.15, 18.813], [6.266, 9.003, 23.998], [7.81, 7.251, 19.126], [7.413, 3.756, 24.416], [1.009, 9.006, 23.99], [3.729, 5.227, 18.726], [3.598, 10.758, 22.902], [4.969, 10.758, 24.374], [4.022, 9.023, 19.019], [2.154, 10.756, 24.424], [2.698, 10.701, 18.964], [9.11, 7.208, 20.79], [5.14, 2.054, 20.336], [6.342, 10.964, 20.509], [10.216, 7.256, 24.357], [4.969, 7.257, 24.379], [1.077, 3.937, 19.874], [5.474, 9.234, 20.384], [1.063, 7.216, 19.975], [2.805, 7.306, 18.822], [6.384, 3.754, 20.214], [10.384, 5.501, 20.305], [8.846, 3.756, 22.883], [10.36, 1.84, 20.162], [2.481, 2.007, 22.608], [10.257, 5.504, 22.405], [6.967, 4.255, 17.182], [2.484, 9.009, 22.61], [5.007, 5.51, 22.42], [9.227, 10.773, 20.735], [10.213, 10.761, 24.356], [7.728, 2.005, 22.605], [6.139, 6.058, 18.653], [5.125, 5.46, 17.036], [1.221, 1.714, 18.431], [7.972, 4.689, 15.379], [7.44, 9.827, 11.645], [7.537, 7.14, 11.86], [5.711, 1.913, 15.411], [1.155, 5.708, 15.894], [6.48, 7.47, 20.624], [8.686, 8.521, 11.58], [9.74, 8.63, 12.881], [6.646, 9.074, 18.486], [3.977, 7.092, 16.94], [4.149, 4.708, 13.664], [8.671, 5.338, 10.644], [10.114, 1.718, 16.569], [3.225, 8.983, 16.039], [4.926, 1.973, 16.941], [7.271, 9.102, 16.773], [6.191, 1.94, 18.231], [3.048, 8.912, 13.02], [2.057, 10.544, 14.79], [3.823, 6.43, 12.462], [8.923, 5.465, 18.852], [2.377, 4.98, 14.774], [1.571, 7.392, 15.521], [8.499, 10.319, 16.329], [8.923, 2.871, 15.372]]}, "notes_on_the_results": {"known_limit": "Where our DFT code holds a lanthanide's 4f shell in the core, it uses pslibrary's PAW files with an added f projector. That projector was set by agreement with VASP, so a repeat in VASP isn't wholly independent. "}, "run_times": ["melt and quench of 2 cells with the learned potential PET-MAD, 64 runs (170 atoms): 2,822 to 5,839 s each on 4 vCPUs (AMD EPYC, Intel Xeon).", "r²SCAN relaxation in our DFT code, 128 runs (170 atoms): 163 to 1,241 s each on 16 vCPUs (AMD EPYC, Intel Xeon).", "HSE06 single point in our DFT code, 3 runs (170 atoms): 606 to 1,069 s each on 16 vCPUs (AMD EPYC, Intel Xeon)."]}